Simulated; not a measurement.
{"formula": "Li3AuSe2", "space_group": "Ibam", "property": "effective masses", "method": {"name": "r²SCAN without spin–orbit coupling or phonons, as the bare bands' conductivity masses, averaged over each edge's carriers at 300 K", "program": "The DFT code and BoltzTraP2 26.3.1", "known_error": "In our tests against HSE06 with spin–orbit coupling, r²SCAN's mean masses were 8% off for the electrons of 12 semiconductors and 13% off for the holes of nine, which were mostly too light."}, "notes": ["A carrier's mass is the harmonic mean over directions.", "The distance to the next band is the least at one k-point, among the states within 0.1 eV of the edge.", "Spin–orbit coupling on its heavy atoms can change the masses markedly.", "Coordinates of k are in the reciprocal axes of the conventional cell.", "The remaining notes are on the crystal's structure and ground state.", "The gap in r²SCAN is typically 20 to 30% too narrow, by our tests.", "With spin–orbit coupling a gap in r²SCAN is usually too narrow, so it needn't be nearer the real one than the gap without."], "caution": "The crystal's structure or ground state is in some doubt; see the notes after the results.", "values": {"electron_mass_mₑ": 0.46, "electron_masses_by_direction_mₑ": {"along a": 0.39, "along c": 0.47, "along b": 0.54}, "electron_density_of_states_mass_mₑ": 0.62, "effective_density_of_conduction_states_at_300_K_per_cm3": 1.2e+19, "conduction_bottom_at": "zone-boundary point k = (0, 1, 0)", "distance_to_the_next_conduction_band_eV": 0.36, "hole_mass_mₑ": 0.78, "hole_masses_by_direction_mₑ": {"along c": 0.63, "along b": 0.85, "along a": 0.9}, "hole_density_of_states_mass_mₑ": 1.2, "effective_density_of_valence_states_at_300_K_per_cm3": 3.3e+19, "valence_top_at": "zone-boundary point k = (0.5, 0.5, 0)", "distance_to_the_next_valence_band_eV": 0.24}, "structure": {"cell": {"a": 6.087, "b": 11.684, "c": 6.59}, "sites": [["Li", "4a", 0, 0, 0.25], ["Li", "8g", 0, 0.2786, 0.25], ["Au", "4d", 0.5, 0, 0], ["Se", "8j", 0.2046, 0.141, 0]], "relaxed_in": "r²SCAN", "starting_structure": "a calculated one, made by putting other elements into a structure from the Materials Project or the Crystallography Open Database and relaxing it with the learned potential PET-OMat"}, "ground_state": {"method": "r²SCAN", "program": "dft", "energy_above_hull_meV_per_atom": 2, "magnetic_order": "none"}, "notes_on_the_results": {"notes": ["The remaining notes are on the crystal's structure and ground state.", "Learned potentials relaxed some other structures of this formula and put them higher, and DFT didn't calculate them, so one may still be lower."]}, "run_times": {"this_property": ["r²SCAN single point with band energies, 2 runs (12 atoms, 48 k-points): 15 s (bands at 44 k-points) and 24 s (bands at 48 k-points) on 4 vCPUs (Intel Xeon).", "r²SCAN single point with band energies, 4 runs (12 atoms, 48 k-points): from 5 s (bands at 250 k-points) to 13 s (bands at 259 k-points) on 16 vCPUs (AMD EPYC), summing to 35 s.", "BoltzTraP2, band interpolation and Boltzmann transport (12 atoms, 5 bands, 565 irreducible k-points): 17 s on 4 vCPUs (Intel Xeon).", "Together these used 13 vCPU-minutes."]}}